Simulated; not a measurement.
{"molecule": "MoF3", "what": "The cross section and rate for the ionisation of molybdenum trifluoride by electrons, with its polarisability, in the gas", "formula": "F3Mo", "about": "Each species is calculated as one molecule in vacuum, in its lowest form found. Molecules are chosen to fill series, and some have never been made.", "series": ["The ions of MF3, in the gas", "The ions of MoF2X, in the gas", "The ions of MoX3, in the gas", "The ions of MoCp₃₋ₙFₙ, in the gas", "The ions of MoHₙF3, in the gas", "The ions of MoH₃₋ₙFₙ, in the gas", "The ions of MoMe₃₋ₙFₙ, in the gas", "The ions of MoFₙ, in the gas", "The ions of MoF3Clₙ, in the gas", "The ions of MoF₃₋ₙClₙ, in the gas", "The ions of MoF₃₋ₙ(NH2)ₙ, in the gas", "The ions of MoF₃₋ₙ(OH)ₙ, in the gas"], "method": {"structure": "The lowest form found of the neutral, a quartet, from starts that the learned potential OrbMol-v2 proposed. It was relaxed in ωB97X-D3(BJ), in PySCF.", "cross_section": "The binary-encounter-Bethe (BEB) model of Kim and Rudd (Phys. Rev. A 50, 3954), a formula with no fitted constant, on the binding and kinetic energies of Hartree–Fock orbitals from PySCF 2.15.1. Those are in def2-TZVP. The level with the largest share (100%) of the orbital that ωB97X-D3(BJ)'s ion lacks is moved to ωB97M-V's vertical ionisation energy, as is any that lies above that, and the others keep Hartree–Fock's energies, which are often too deep. The rates depend strongly on those levels, so they're rougher than the peak. It's the total over all the ions that a collision gives, but leaves out excitation followed by autoionisation. Orbitals of like energies are listed together. Atoms beyond Ne have that basis uncontracted, and SBKJC core potentials, after Huo and Kim (Chem. Phys. Lett. 319, 576). Ionisation from those cores is left out.", "on_G₀W₀'s_levels": "The same sum, on ωB97X-D3(BJ)'s orbitals in that basis, with their binding energies from PySCF's G₀W₀ (density-fitted, by analytic continuation), and with no level moved. Each estimates a band of the photoelectron spectrum, without spin–orbit coupling, though beyond about 20 eV a real band often breaks up into satellites. Levels that DFT puts deeper than 40 eV only keep DFT's energies, and are marked so. A level's make-up is Löwdin's, in the free atoms' orbitals. Each spin has levels of its own, which only roughly stand for the ion's multiplets.", "dipole_and_polarisability": "ωB97M-V without its VV10 term, in PySCF, with all electrons in x2c-TZVPPall and diffuse functions. The polarisability is the electronic part alone, from the dipole in small static fields."}, "checks_against_measurements": ["On 1 measured peak cross section of a transition metal's compound, BEB on Hartree–Fock's levels is off by 0.30 Å² (2.0%), but that is too few to judge. BEB on G₀W₀'s levels is off by 9.7%.", "The rates, and the cross sections away from the peak, aren't checked.", "On 23 measured first photoelectron bands of transition metals' compounds (mostly closed shells), G₀W₀ is off by a mean of 0.25 eV (2.6%) and at most 0.7 eV, which passes the limit of 5% that was set beforehand. Their deeper levels aren't checked.", "On 16 measured polarisabilities (of hydrides, halides, three metallocenes and OsO4), ωB97M-V is off by a mean of 0.31 Å³ (3.6%), which passes the limit of 6% that was set beforehand, as do its trends. It had no case like this one, so this counts as unchecked."], "vertical_ionisation_energy_eV": {"ωB97M-V": 9.95, "PBE0-D3(BJ)": 9.96, "r²SCAN-D4": 9.66, "B2GP-PLYP-D3(BJ)": 9.86, "CCSD(T)": 9.92}, "Hartree–Fock_orbitals_[binding_eV,kinetic_eV,electrons]": [[11.9, 49.6, 1], [12.5, 72.3, 2, "moved to the ionisation energy"], [17.2, 83.0, 7], [17.5, 79.1, 2], [18.0, 83.1, 1], [18.8, 77.6, 8], [41.7, 106.7, 4], [42.4, 105.4, 2], [48.8, 51.7, 1], [52.0, 51.6, 2], [55.8, 50.6, 2], [56.9, 49.7, 1], [82.7, 33.2, 1], [86.8, 32.7, 1], [715.1, 1013.4, 6]], "BEB_cross_section_Å²": {"10 eV": 0.00389, "12 eV": 0.165, "15 eV": 0.496, "20 eV": 1.29, "30 eV": 3.39, "50 eV": 5.53, "70 eV": 6.47, "100 eV": 6.92, "200 eV": 6.34, "500 eV": 4.19, "1000 eV": 2.67}, "its_peak": {"eV": 112, "Å²": 6.95}, "BEB_rate_coefficient_for_Maxwellian_electrons_m³_per_s": {"kT = 2 eV": {"value": 8.7e-17, "with_the_methods'_highest_and_lowest_ionisation_energies": [8.6e-17, 1e-16]}, "kT = 3 eV": {"value": 7.3e-16, "with_the_methods'_highest_and_lowest_ionisation_energies": [7.3e-16, 8e-16]}, "kT = 5 eV": {"value": 5.3e-15, "with_the_methods'_highest_and_lowest_ionisation_energies": [5.3e-15, 5.6e-15]}, "kT = 10 eV": {"value": 3.3e-14, "with_the_methods'_highest_and_lowest_ionisation_energies": [3.3e-14, 3.4e-14]}}, "on_G₀W₀'s_levels": {"G₀W₀_levels_[binding_eV,kinetic_eV,electrons,make-up]": [[9.9, 71.5, 2, "76% Mo 4d, 21% F 2p"], [10.1, 47.0, 1, "72% Mo 4d"], [15.1, 84.9, 7, "99% F 2p"], [15.4, 80.2, 3, "92% F 2p"], [16.2, 75.1, 2, "79% F 2p, 21% Mo 4d"], [16.5, 80.1, 4, "83% F 2p"], [16.8, 77.1, 2, "76% F 2p, 21% Mo 4d"], [36.1, 108.4, 5, "91% F 2s"], [36.7, 106.7, 1, "89% F 2s"], [44.9, 51.1, 1, "100% Mo 4p", "DFT's"], [47.0, 50.4, 2, "94% Mo 4p", "DFT's"], [48.7, 50.2, 3, "97% Mo 4p", "DFT's"], [73.5, 33.2, 1, "99% Mo 4s", "DFT's"], [75.5, 33.1, 1, "99% Mo 4s", "DFT's"], [673.8, 1012.9, 6, "100% F 1s", "DFT's"]], "BEB_cross_section_Å²": {"10 eV": 0.00708, "12 eV": 0.262, "15 eV": 0.642, "20 eV": 2.1, "30 eV": 4.54, "50 eV": 6.93, "70 eV": 7.93, "100 eV": 8.33, "200 eV": 7.46, "500 eV": 4.85, "1000 eV": 3.07}, "its_peak": {"eV": 104, "Å²": 8.33}, "BEB_rate_coefficient_for_Maxwellian_electrons_m³_per_s": {"kT = 2 eV": 1.3e-16, "kT = 3 eV": 1.1e-15, "kT = 5 eV": 7.7e-15, "kT = 10 eV": 4.5e-14}, "agreement": "Its first level, at 9.90 eV, is 1% below ωB97M-V's vertical ionisation energy without its spin–orbit shift. Its peak is 20% above that on Hartree–Fock's levels, and its rate at kT = 3 eV is 50% above theirs."}, "in_ωB97M-V": {"dipole_moment_D": 0.01, "mean_polarisability_Å³": 5.41}, "atoms_in_ωB97X-D3(BJ)_Å": "Mo 0.000 0.000 0.000; F -0.448 0.812 -1.608; F -1.288 -0.227 1.319; F 1.739 -0.588 0.283", "run_times": ["ωB97X-D3(BJ) relaxations of a neutral species, with its vibrations, and its single points in four functionals and with spin–orbit coupling, and its ions at that structure, its Hartree–Fock orbitals and its dipole in small fields, in PySCF (4 atoms): 378 s on 4 vCPUs (AMD EPYC).", "ωB97X-D3(BJ) single points of a neutral and its cation, with the neutral's Hartree–Fock orbitals and G0W0 levels, in PySCF (4 atoms): 44 s on 4 vCPUs (Intel Xeon)."]}